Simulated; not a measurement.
{"formula": "GaOF", "space_group": "P4_12_12", "property": "Bader charges", "method": {"name": "r²SCAN, with Bader's analysis of the density", "program": "our DFT code", "known_error": "In our tests on over 100 crystals, our DFT code's and VASP's mean charges of an element differed by 0.01 e in the median, and by about 0.3 e at most, in perchlorates, where our DFT code's match a calculation with all the electrons."}, "notes": ["A Bader charge is not an oxidation state: in a salt it's usually smaller, and in an alloy it also counts how the atoms share the space.", "Our own script averages the atoms' charges, and gives any maximum of the density on a bond between two like atoms of a non-metal or metalloid to those atoms.", "The remaining notes are on the crystal's structure and ground state.", "The gap in r²SCAN is typically 20 to 30% too narrow, by our tests."], "values": {"mean_charges_e": {"Ga": 2.07, "O": -1.29, "F": -0.78}, "mean_basin_volumes_Å3": {"Ga": 7.4, "O": 13.3, "F": 12.7}}, "structure": {"cell": {"a": 4.886, "c": 5.604}, "sites": [["Ga", "4a", 0.0648, 0.0648, 0], ["O", "4a", 0.3328, 0.3328, 0], ["F", "4a", 0.6895, 0.6895, 0]], "relaxed_in": "r²SCAN", "starting_structure": "a calculated one, made by putting other elements into a structure from the Materials Project or the Crystallography Open Database and relaxing it with the learned potential PET-OMat"}, "ground_state": {"method": "r²SCAN", "program": "our DFT code", "energy_above_hull_meV_per_atom": 14, "magnetic_order": "none"}, "run_times": {"this_property": ["Our DFT code, r²SCAN single point with Bader charges (12 atoms, 288 k-points): 14 s on 4 vCPUs (AMD EPYC)."]}}